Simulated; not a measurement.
{"formula": "Mg2MnTiN4", "space_group": "P2/m", "property": "band gap and magnetic moments under pressure", "method": {"name": "r²SCAN, from cells of slightly less and more volume with the shape and atoms relaxed, at 0 K", "program": "dft", "known_error": "In our tests of r²SCAN on nine mostly stiff crystals without moments, the gap's dE/d ln V was on average 1.0 eV from the measured one and its dE/dP 7 meV per GPa, though a soft crystal's error per GPa can be many times that, and those tests say nothing of a magnet's slopes."}, "notes": ["The remaining notes are on the crystal's structure and ground state.", "r²SCAN can choose the wrong magnetic order, or give one to a crystal that really has none."], "caution": "The crystal's structure or ground state is in some doubt; see the notes after the results.", "structure": {"cell": {"a": 5.114, "b": 2.974, "c": 5.246, "beta": 109.13}, "sites": [["Mg", "1a", 0, 0, 0], ["Mg", "1e", 0.5, 0.5, 0], ["Mn", "1f", 0, 0.5, 0.5], ["Ti", "1g", 0.5, 0, 0.5], ["N", "2m", 0.2368, 0, 0.7261], ["N", "2n", 0.2538, 0.5, 0.2706]], "relaxed_in": "r²SCAN", "starting_structure": "a calculated one from the Alexandria database"}, "values": {"gap_slope_with_pressure_meV_per_GPa": -9.4, "gap_slope_with_log_volume_eV": 2.03, "least_direct_gap_slope_with_log_volume_eV": 2.03, "log_moment_slope_with_log_volume": 0.52, "hydrostatic_bulk_modulus_GPa": 215}, "ground_state": {"method": "r²SCAN", "program": "dft", "energy_above_hull_meV_per_atom": 22, "band_gap_eV": 0.7, "magnetic_order": "antiferromagnetic"}, "notes_on_the_results": {"notes": ["With 2% less and more volume (steps of 0.02 in ln V), and the shape and atoms relaxed, in the same magnetic order, the pressure changes by +4.49 and −4.13 GPa, which is a bulk modulus of 215 GPa. Each 1% of volume changes a by 0.33%, b by 0.32% and c by 0.35%, and the angles too.", "The r²SCAN gap changes by −42 meV when squeezed and by +40 meV when stretched, so dE/d ln V is 2.03 eV and dE/dP is −9.4 meV per GPa.", "The gap stays direct, so the least direct gap has nearly the same slope.", "The integral of the spin density's size, which is 0.41 μB per atom, changes by −1.00% when squeezed and by +1.07% when stretched, so d ln m/d ln V is 0.52.", "The remaining notes are on the crystal's structure and ground state.", "Without a U, the gap in r²SCAN of a compound with moments on an open d shell can be several times too narrow."]}, "run_times": {"this_property": ["r²SCAN relaxation in a fixed cell, 7 runs (16 atoms, 264 k-points, spin-polarised): from 14 s (1 step) to 27 s (3 steps) on 16 vCPUs (AMD EPYC), summing to 2.4 min.", "r²SCAN single point with band energies, 3 runs (16 atoms, 264 k-points, bands at 72 k-points, spin-polarised): 16 to 17 s each on 16 vCPUs (AMD EPYC), summing to 50 s.", "Together these used 52 vCPU-minutes."]}}